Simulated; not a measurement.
{"formula": "Cs4YI7", "space_group": "C2/m", "property": "relaxed structure and formation energy", "method": {"name": "r²SCAN+rVV10", "program": "our DFT code"}, "notes": ["A learned potential took the relaxation's first steps, and DFT finished it. No distortion of lower symmetry was looked for, except any that an order of spins or orbitals brings, so the crystal may be unstable against one.", "The values with spin–orbit coupling rest on a further run, with no atom moved. All the others leave it out. In our tests on six compounds, our DFT code and VASP differed by 0.01 eV per atom on average in the coupling's effect on the formation energy.", "The hull is built from a list of measured and predicted phases of these elements, in the same method. Most of those were relaxed by a learned potential and then loosely by DFT, which in a few left the potential's cell as it was.", "In our tests the cohesive energies of 22 transition metals missed by 0.4 eV per atom on average, and a compound carries its elements' errors in proportion.", "A label such as Cs1 counts that element's sites, in the structure's order.", "The formation energy is relative to bcc Cs, hcp Y (ferromagnetic in r²SCAN+rVV10, unlike the real metal; the moments lower that metal by about 40 meV per Y atom) and solid I₂.", "Our list of phases has no other structure of this formula, so none was compared.", "The gap of a halide in r²SCAN+rVV10 is typically 25 to 35% too narrow, by our tests.", "With spin–orbit coupling a gap in r²SCAN+rVV10 is usually too narrow, so it needn't be nearer the real one than the gap without."], "structure": {"cell": {"a": 18.865, "b": 6.127, "c": 12.707, "beta": 122.89}, "sites": [["Cs", "4i", 0.2743, 0, 0.6749], ["Cs", "4i", 0.4248, 0, 0.232], ["Y", "2a", 0, 0, 0], ["I", "2b", 0, 0.5, 0], ["I", "4i", 0.0752, 0, 0.2747], ["I", "4i", 0.1721, 0, 0.0375], ["I", "4i", 0.3609, 0, 0.4603]], "relaxed_in": "r²SCAN+rVV10", "before_relaxation": {"source": "a calculated one from the Alexandria database", "space_group": "C2/m", "cell": {"a": 19.409, "b": 6.225, "c": 13.166, "beta": 122.29}, "sites": [["Cs", "4i", 0.2761, 0, 0.6722], ["Cs", "4i", 0.4298, 0, 0.2407], ["Y", "2a", 0, 0, 0], ["I", "2b", 0, 0.5, 0], ["I", "4i", 0.071, 0, 0.2658], ["I", "4i", 0.1674, 0, 0.0363], ["I", "4i", 0.3584, 0, 0.4559]]}}, "values": {"formation_energy_eV_per_atom": -1.712, "energy_above_hull_meV_per_atom": 66, "cohesive_energy_eV_per_atom": 3.18, "band_gap_eV": 2.82, "gap_is_direct": false, "least_direct_gap_eV": 2.86, "density_g_per_cm3": 4.06, "volume_Å3_per_atom": 51.39, "magnetic_order": "none", "formation_energy_with_spin_orbit_eV_per_atom": -1.697, "band_gap_with_spin_orbit_eV": 2.62, "least_direct_gap_with_spin_orbit_eV": 2.62, "dimensions_of_bonding": 3, "is_polar": false, "nearest_neighbours_Å": {"Y–I": 2.97, "Cs–I": 3.7}, "neighbours": {"Cs1": "9 I at 3.75 to 4.44 Å", "Cs2": "8 I at 3.70 to 4.20 Å", "Y": "6 I (2 at 2.97, 2 at 3.01 and 2 at 3.06 Å) [YI₆ octahedron]", "I1": "2 Y at 3.06 Å (180° apart) and 4 Cs (2 at 3.90 and 2 at 4.01 Å)", "I2 and I3": "1 Y at 2.97 to 3.01 Å and 5 Cs at 3.98 to 4.44 Å", "I4": "5 Cs at 3.70 to 3.86 Å"}, "lowest_mixture_of_other_formulas": [{"formula": "Cs3YI6", "space_group": "P4_2/m", "share_of_atoms": 0.833, "formation_energy_eV_per_atom": -1.773, "structure_is_by_analogy": true}, {"formula": "CsI", "space_group": "Pm-3m", "share_of_atoms": 0.167, "formation_energy_eV_per_atom": -1.802, "structure_is_from": "the Materials Project"}], "energy_above_that_mixture_meV_per_atom": 66}, "notes_on_the_results": {"notes": ["Through its 6 I, Y shares corners with 2 Y (Y–I–Y 180°). That count leaves out Cs.", "No moments survive from a start with parallel spins.", "The band gap is indirect, from a point near k = (0, 0.41, 0) to the zone-boundary point k = (0, 0, 0.5). The least direct gap lies at Γ. Here k is in the reciprocal axes of the conventional cell."], "on_the_method": {"known_error": "On compounds with a large volume per atom in our tests, it missed measured formation enthalpies by 0.06 eV per atom and volumes by 1.7% on average. Its competing phases and elements may have used any of our builds. Put on one zero, their energies agreed within 0.13 meV per atom in nine of ten, but about one magnetic run in fifty ended in another state."}}, "run_times": {"relaxation_and_ground_state": ["The learned potential PET-MAD, first guess at the structure, which DFT may not use (12 atoms): 16 s on 4 vCPUs (AMD EPYC).", "Our DFT code, r²SCAN+rVV10 single point (12 atoms, 24 k-points, spin-polarised): 21 s on 16 vCPUs (Intel Xeon).", "Our DFT code, r²SCAN+rVV10 single point (12 atoms, 16 k-points): 22 s on 4 vCPUs (Intel Xeon).", "Our DFT code, r²SCAN+rVV10 relaxation, 2 runs (12 atoms): 6 s (72 k-points, 2 steps) and 8 s (24 k-points, 7 steps) on 16 vCPUs (AMD EPYC).", "Our DFT code, r²SCAN+rVV10 single point with band energies, 2 runs (12 atoms, 24 k-points): 20 s (bands at 35 k-points) and 33 s (bands at 63 k-points) on 16 vCPUs (Intel Xeon).", "Our DFT code, r²SCAN+rVV10+SOC single point with band energies, 2 runs (12 atoms, 16 k-points): 25 s (bands at 10 k-points) and 34 s (with a search for the band edges over many further k-points) on 16 vCPUs (Intel Xeon).", "Together these used 42 vCPU-minutes."]}}